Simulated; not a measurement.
{"formula": "Cu2MgSiTeSe3", "space_group": "Cm", "property": "phonon spectrum", "method": {"name": "harmonic phonons by finite displacements in r²SCAN", "program": "The DFT code for the forces and phonopy 4.13 for the dynamical matrices, with our own scripts for the force constants, their interpolation and the sums", "known_error": "In our tests of r²SCAN on insulators without moments, the highest optical frequency at Γ, without any longitudinal shift, was typically 1.3% from the measured one (91 crystals) and the entropy at 298 K 1.2% (62), with nine in ten within about 6 and 4%, but one soft polar mode was 30% too low. Those tests had phonopy's usual interpolation, and not this one, which hasn't been tested against measurement. It's least sure for the softest sound waves, which it can make too stiff or too soft, and so for the displacements, above all in layers, chains or molecules."}, "notes": ["The force constants are from frozen waves at 6 distinct wavevectors, on a superlattice that is at least 11 Å across.", "The LO–TO splitting is from Born charges and ε∞ found by perturbation theory with r²SCAN.", "The optical frequencies at Γ are without the shift of the longitudinal modes.", "The sums over the modes are given whether or not the crystal survives to each temperature, and leave out anharmonicity and thermal expansion.", "An instability between the calculated wavevectors could be missed, as could a weak one to a uniform strain.", "The Debye temperature is that of a Debye spectrum with the same mean frequency, and can lie far from the usual one, which rests on the sound waves.", "Wavevectors q are in the reciprocal axes of the conventional cell. After ≡ comes the shortest equivalent one.", "The values leave out spin–orbit coupling.", "The remaining notes are on the crystal's structure and ground state.", "r²SCAN puts Cu's and Ag's filled d levels too high, so such a compound's gap is typically 0.6 to 1.1 eV too narrow, and can close."], "values": {"has_imaginary_modes": false, "highest_frequency_cm-1": 415, "optical_frequencies_at_gamma_cm-1": [57, 61, 68, 94, 96, 111, 143, 159, 160, 167, 168, 180, 186, 197, 197, 246, 260, 272, 366, 367, 395], "highest_longitudinal_frequency_at_gamma_cm-1": 414, "frequencies_at_zone_boundary_cm-1": {"q = (1, 0, 1/2)": [42, 51, 52, 57, 59, 73, 82, 89, 135, 142, 149, 150, 172, 172, 181, 188, 190, 202, 251, 262, 276, 373, 389, 398], "q = (1, 0, 0) ≡ (0, 1, 0)": [42, 52, 55, 58, 60, 67, 80, 83, 140, 141, 145, 151, 173, 175, 186, 188, 189, 198, 247, 262, 276, 373, 386, 401], "q = (1/2, 1/2, 1/2)": [47, 52, 59, 63, 79, 83, 87, 114, 123, 135, 140, 152, 157, 173, 183, 188, 193, 195, 245, 268, 277, 372, 376, 396], "q = (0, 0, 1/2)": [49, 52, 55, 59, 66, 80, 85, 90, 106, 118, 160, 162, 173, 174, 183, 186, 188, 198, 248, 261, 271, 379, 380, 415], "q = (1/2, 1/2, 0)": [50, 54, 61, 63, 76, 85, 86, 111, 122, 135, 136, 154, 159, 172, 183, 186, 194, 197, 242, 268, 277, 375, 382, 388]}, "dispersion_cm-1": {"(ζ, 0, 0)": {"ζ = 0": [0, 0, 0, 57, 61, 68, 94, 96, 111, 144, 159, 160, 167, 168, 180, 189, 197, 197, 249, 260, 280, 366, 376, 401], "ζ = 1/4*": [25, 27, 54, 62, 63, 67, 91, 92, 109, 143, 156, 159, 166, 168, 181, 189, 196, 198, 249, 261, 278, 371, 378, 398], "ζ = 1/2*": [41, 45, 60, 66, 67, 83, 83, 91, 119, 142, 150, 153, 167, 170, 183, 187, 193, 198, 248, 262, 275, 377, 381, 394], "ζ = 3/4*": [44, 53, 55, 63, 68, 76, 79, 81, 136, 143, 144, 152, 172, 173, 185, 187, 190, 198, 248, 262, 275, 375, 384, 397], "ζ = 1": [42, 52, 55, 58, 60, 67, 80, 83, 140, 141, 145, 151, 173, 175, 186, 188, 189, 198, 247, 262, 276, 373, 386, 401]}, "(0, ζ, 0)": {"ζ = 0": [0, 0, 0, 57, 61, 68, 94, 96, 111, 143, 159, 160, 167, 168, 181, 186, 197, 198, 246, 272, 280, 367, 380, 395], "ζ = 1/4*": [20, 27, 44, 57, 66, 69, 89, 96, 114, 143, 153, 159, 165, 168, 182, 186, 196, 198, 244, 270, 282, 370, 380, 393], "ζ = 1/2*": [35, 51, 57, 63, 66, 76, 79, 98, 123, 143, 146, 153, 162, 171, 183, 187, 195, 197, 243, 269, 280, 376, 378, 393], "ζ = 3/4*": [45, 53, 57, 61, 67, 69, 82, 83, 133, 142, 146, 152, 167, 173, 185, 187, 192, 197, 245, 268, 275, 375, 383, 398], "ζ = 1": [42, 52, 55, 58, 60, 67, 80, 83, 140, 141, 145, 151, 173, 175, 186, 188, 189, 198, 247, 262, 276, 373, 386, 401]}, "(0, 0, ζ)": {"ζ = 0": [0, 0, 0, 57, 61, 68, 94, 96, 111, 146, 159, 160, 167, 168, 180, 186, 197, 198, 247, 260, 273, 366, 368, 414], "ζ = 1/8*": [18, 19, 30, 57, 61, 67, 92, 95, 108, 145, 159, 162, 167, 169, 180, 186, 196, 197, 247, 261, 273, 368, 370, 414], "ζ = 1/4*": [34, 35, 55, 60, 60, 65, 89, 91, 103, 139, 160, 164, 167, 171, 181, 186, 194, 197, 248, 261, 272, 373, 374, 414], "ζ = 3/8*": [45, 47, 57, 58, 65, 80, 86, 87, 99, 129, 160, 163, 171, 173, 182, 186, 190, 198, 248, 261, 271, 377, 378, 414], "ζ = 1/2": [49, 52, 55, 59, 66, 80, 85, 90, 106, 118, 160, 162, 173, 174, 183, 186, 188, 198, 248, 261, 271, 379, 380, 415]}}, "density_of_states": {"bin_width_cm-1": 25, "percent_of_modes": [0, 5, 16, 11, 4, 9, 13, 17, 0, 4, 7, 2, 0, 0, 2, 9, 1]}, "mean_frequency_cm-1": 172, "mean_frequency_by_element_cm-1": {"Cu": 117, "Mg": 228, "Si": 340, "Te": 118, "Se": 153}, "debye_temperature_of_the_mean_frequency_K": 331, "widest_gap_cm-1": 84, "branch_groups": [{"branches": 18, "range_cm-1": [0, 202], "kinetic_energy_percent": {"Se": 45, "Cu": 33, "Te": 16}}, {"branches": 3, "range_cm-1": [242, 282], "kinetic_energy_percent": {"Mg": 77, "Se": 19}}, {"branches": 3, "range_cm-1": [366, 415], "kinetic_energy_percent": {"Si": 84, "Se": 12}}], "zero_point_energy_meV_per_atom": 32.1, "vibrational_free_energy_meV_per_atom": {"50 K": 31, "100 K": 26, "200 K": 5, "298 K": -26, "600 K": -166, "1000 K": -410}, "vibrational_entropy_J_per_K_mol_atoms": {"50 K": 5.0, "100 K": 13.3, "200 K": 26.4, "298 K": 35.3, "600 K": 52.1, "1000 K": 64.7}, "isochoric_heat_capacity_J_per_K_mol_atoms": {"50 K": 8.4, "100 K": 15.7, "200 K": 21.4, "298 K": 23.2, "600 K": 24.5, "1000 K": 24.8}, "isochoric_specific_heat_at_298_K_J_per_g_K": 0.341, "mean_on_site_force_constant_N_per_m": {"Cu": 61, "Mg": 82, "Si": 209, "Te": 139, "Se": 137}, "rms_displacement_along_one_axis_at_298_K_Å": {"Cu": 0.135, "Mg": 0.126, "Si": 0.094, "Te": 0.104, "Se": 0.102}, "rms_displacement_along_one_axis_at_0_K_Å": {"Cu": 0.054, "Mg": 0.063, "Si": 0.049, "Te": 0.04, "Se": 0.043}, "rms_displacement_by_axis_at_298_K_Å": {"Cu": {"a": 0.134, "b": 0.132, "c": 0.136}, "Mg": {"a": 0.12, "b": 0.119, "c": 0.136}, "Si": {"a": 0.094, "b": 0.096, "c": 0.093}, "Te": {"a": 0.101, "b": 0.106, "c": 0.112}, "Se": {"a": 0.103, "b": 0.102, "c": 0.1}}}, "structure": {"cell": {"a": 8.221, "b": 8.182, "c": 6.846, "beta": 125.95}, "sites": [["Cu", "4b", 0, 0.2374, 0], ["Mg", "2a", 0.4959, 0, 0.4671], ["Si", "2a", 0.9797, 0, 0.4823], ["Te", "2a", 0.3571, 0, 0.7535], ["Se", "2a", 0.885, 0, 0.7397], ["Se", "4b", 0.3611, 0.2746, 0.2292]], "relaxed_in": "r²SCAN", "starting_structure": "a calculated one from the Open Quantum Materials Database"}, "ground_state": {"method": "r²SCAN", "program": "dft", "energy_above_hull_meV_per_atom": 49, "magnetic_order": "none"}, "notes_on_the_results": {"notes": ["For the interpolation, each force constant, apart from the dipoles' part, which is summed by Ewald's method, is shared among its pair's periodic images, with weights that fall as the seventh power of their distance, and the shares are then adjusted to meet Born and Huang's conditions of rotational invariance and zero stress. That leaves the modes at the superlattice's own wavevectors as they were calculated.", "The zone's boundary is listed only where a wave doubles the cell. The softest mode there has 52% of its kinetic energy on Cu, 34% on Se and 14% on Te. Cu moves furthest.", "The dispersion's lines are in the reciprocal axes of the conventional cell, and run from Γ up to the wave that doubles the primitive cell. A point with * is interpolated, which is least sure for the lowest branches, and can make a real mode imaginary, or an imaginary one real. At ζ = 0 the longitudinal modes have their shift for that direction."]}, "run_times": {"this_property": ["r²SCAN single point, 29 runs (8 atoms, 128 k-points): 29 to 45 s each on 4 vCPUs (AMD EPYC), summing to 17 min.", "r²SCAN single point, 92 runs (16 atoms, 64 k-points): 14 to 59 s each on 16 vCPUs (AMD EPYC), summing to 33 min.", "r²SCAN DFPT permittivity and Born charges with their ground state (8 atoms, 128 k-points, 432-point k-mesh for the density and further k-points of its own for the field's response): 2.2 min on 16 vCPUs (Intel Xeon).", "phonopy, phonon spectrum and thermal properties from given force constants (8 atoms): 3 s on 4 vCPUs (Intel Xeon).", "phonopy, phonon spectrum and thermal properties from given force constants (8 atoms): 11 s on 1 vCPU (Intel Xeon).", "phonopy, phonon density of states from given force constants (8 atoms): 4 s on 1 vCPU (Intel Xeon).", "phonopy, phonon dispersion from given force constants (8 atoms): 1 s on 1 vCPU (Intel Xeon).", "Together these used 11 vCPU-hours."]}}